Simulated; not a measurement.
{"material": "amorphous SiO₂/largely crystalline HfO₂ with an oxide layer of 75% Ra and 25% Dy", "family": "dipole layers between amorphous silica and largely crystalline hafnia", "design": {"dopant": "Ra", "codopant": "Dy", "share": 25}, "added_cations_1e14_per_cm2": {"Dy": 1.81, "Ra": 5.44}, "method": "Learned potentials made this structure. NEP89 quenched the two films, and PET-MAD relaxed them, and then, with every mass set to 25 u, melted the middle of the stack at 5000 K, held it at 3200 K for 4.5 ps, cooled it to 1400 K in 9 ps and then to 100 K, and relaxed it. r²SCAN in our DFT code at 500 eV (PAW, Γ point, dipole correction) then relaxed it for up to 12 steps, towards 0.12 eV/Å. Atoms tagged 0 stayed where the potentials put them, and those tagged 2 moved as one body. The undoped stacks' and crystalline oxides' values were calculated beforehand in our DFT code, with the same PAW files. A threshold shift is the vacuum step of a blank, which is the same stack with a layer of HfO₂, less this stack's. The learned potential is poor for open 4f shells, so it melted Y in place of Dy, and only the DFT relaxation tells the two apart. There Dy is trivalent, with its 4f electrons held in the core, so their levels are left out of the gap.", "check_against_measurements": "This method missed its check: for six elements, differences between mean shifts were 0.32 V off, where 0.25 was allowed and predicting no change gives 0.44. That supports a large change's direction, and not its size. The other quantities are unchecked. Measured with Dy alone, in other stacks: about −0.25 V from a 1 nm cap, of which an unknown share reached the interface (Van Elshocht et al., Journal of Vacuum Science and Technology B 27, 209, 2009). No measured shift was compared for Ra.", "limits": "There is no silicon channel, gate metal or fixed charge, and the layer was put at the interface by hand. The potentials have no explicit long-range electrostatics. PET-MAD's energies favour large dipoles more than r²SCAN's do, so it probably exaggerates differences between layers. The slab's free faces can set its gap. The melt's height is fixed by an assumed volume for each oxide, which the added thickness mostly repeats.", "note": "This is one small glass. Its step scatters from glass to glass by 0.6 to 1.2 V, depending on the layer, so only the mean of many is a prediction. A state's shares are as our DFT code divides it among the atoms, and another division would give other shares.", "caution": "Some of these results are doubtful; see the notes after them.", "zero_of_the_shifts": "The blank only adds HfO₂ to HfO₂, which should shift nothing, yet its vacuum step lies 0.26 ± 0.05 V from that of the stack with no layer, for an unknown cause. So the zero of these shifts is unsure by about that much, and those from the blank were mostly more negative than the measured ones.", "threshold_shift_of_all_cells_V": {"mean": -1.025, "standard_error": 0.08, "cells": 124, "mean_from_the_stack_with_no_layer": -0.768}, "r2SCAN": {"vacuum_step_hafnia_less_silica_eV": -0.794, "slab_gap_eV": 3.722, "highest_filled_state_shares": {"O": 0.94, "Si": 0.0, "Hf": 0.04, "Ra": 0.02, "Dy": 0.0}, "lowest_empty_state_shares": {"O": 0.44, "Si": 0.01, "Hf": 0.47, "Ra": 0.06, "Dy": 0.01}, "threshold_shift_V": -0.483, "largest_force_left_eV_per_angstrom": 0.392, "dopants": {"Dy": {"effective_coordination_number": 4.47, "oxygen_bond_angstrom": 2.178, "share_of_its_oxygens_on_Si": 0.67, "share_of_its_oxygens_on_Hf": 0.33}, "Ra": {"effective_coordination_number": 5.99, "oxygen_bond_angstrom": 2.835, "share_of_its_oxygens_on_Si": 0.46, "share_of_its_oxygens_on_Hf": 0.54}}, "Si_O_Si_bridges": 43, "oxygens_on_one_Si": 10, "O_O_bonds": 0}, "structure_from_the_learned_potentials": {"cell_angstrom": [10.5, 10.5, 30.0], "elements": "O O O O O O Si O Si Si Si O O O O O Si Si Si O O O O O O Si Si Si O O O Si O O O O Si O O O O Si O O O O Si Si O O Si Si O O Si O O O O O Si Si Si Si O O O Si O O O Si O O Hf O O Hf Hf Hf O O O Hf O O O O Hf O O O Hf O O Hf O O O O Hf O Hf O O Hf O O O O O O Hf Hf Hf O Hf Hf O O O Hf Hf O Hf O O O Hf O Hf O O O O O O O O Hf Hf O O Hf O O Ra Dy Ra Ra O O O Ra Ra O O Ra O Dy O", "tags": "01000110010010111010110110011101111010000110111101110000110000011010101022221112112112212212212122211122122221112211111112221112121121212122221111111111111111111", "positions_angstrom": [[2.609, 7.785, 8.379], [6.664, 5.786, 13.339], [5.663, 5.964, 8.596], [4.306, 8.141, 6.431], [8.296, 1.01, 6.267], [9.7, 10.446, 10.846], [4.94, 2.171, 13.202], [8.242, 5.737, 7.591], [5.286, 4.387, 8.53], [8.902, 5.461, 10.71], [10.488, 8.053, 6.545], [6.395, 3.799, 7.52], [5.512, 0.629, 13.088], [2.153, 3.563, 5.811], [5.057, 3.833, 10.039], [1.353, 9.956, 9.385], [2.085, 6.05, 14.112], [8.825, 5.439, 6.104], [1.28, 8.336, 9.139], [3.838, 4.085, 7.868], [4.042, 1.493, 9.476], [10.156, 8.74, 12.746], [0.274, 1.742, 6.1], [7.909, 4.399, 11.425], [4.572, 8.268, 14.333], [6.728, 1.001, 6.598], [0.624, 3.317, 6.345], [3.463, 8.376, 15.493], [7.954, 6.503, 9.845], [2.682, 9.773, 15.654], [6.477, 1.127, 8.225], [5.357, 0.528, 9.224], [4.125, 2.307, 14.563], [6.171, 0.418, 10.606], [8.574, 4.026, 13.971], [6.797, 8.0, 7.615], [0.78, 3.537, 9.507], [1.538, 8.068, 6.027], [9.853, 0.628, 8.295], [2.889, 5.972, 6.355], [6.051, 10.086, 6.174], [0.26, 7.449, 11.987], [6.268, 3.13, 13.08], [4.785, 4.361, 5.451], [7.81, 10.103, 12.622], [2.338, 3.64, 10.102], [3.776, 2.853, 10.344], [0.132, 0.503, 9.667], [9.567, 6.902, 5.807], [0.506, 2.028, 10.082], [9.441, 10.169, 12.423], [6.267, 10.114, 12.013], [9.976, 4.324, 5.775], [4.895, 9.647, 8.495], [7.15, 6.618, 8.408], [6.222, 2.207, 5.614], [2.25, 7.204, 15.285], [1.008, 7.704, 10.582], [7.487, 4.775, 5.342], [0.604, 3.731, 7.899], [3.409, 4.463, 6.334], [5.507, 8.925, 7.177], [6.265, 3.812, 5.9], [7.353, 4.394, 12.976], [3.507, 5.505, 13.644], [0.049, 7.833, 8.196], [9.551, 6.398, 11.852], [2.859, 7.511, 6.795], [10.194, 4.606, 10.106], [9.984, 9.557, 6.196], [10.014, 0.74, 13.46], [9.77, 0.587, 6.688], [8.882, 3.429, 22.644], [1.889, 8.68, 22.651], [7.132, 10.093, 23.13], [3.632, 1.034, 24.658], [0.028, 4.573, 21.021], [1.863, 0.52, 20.128], [1.982, 3.886, 20.481], [5.384, 2.18, 24.232], [1.902, 6.048, 19.726], [4.163, 7.87, 16.859], [3.638, 8.725, 24.61], [0.166, 2.384, 18.014], [5.958, 9.18, 18.672], [1.886, 5.958, 22.842], [7.135, 6.284, 24.654], [1.99, 9.156, 19.072], [7.134, 4.843, 23.128], [1.885, 3.43, 22.647], [10.145, 2.745, 16.152], [5.387, 3.427, 22.646], [3.634, 10.092, 23.133], [6.664, 7.516, 20.836], [8.884, 8.678, 22.648], [5.336, 6.117, 20.558], [0.136, 6.284, 24.656], [5.383, 0.706, 22.844], [7.135, 1.035, 24.654], [5.368, 0.808, 19.743], [10.359, 5.764, 19.161], [10.423, 7.399, 20.434], [8.883, 2.181, 24.229], [3.636, 3.475, 24.604], [7.253, 9.914, 21.002], [1.886, 7.429, 24.234], [1.885, 0.707, 22.843], [0.134, 1.035, 24.656], [3.636, 6.282, 24.654], [5.65, 3.401, 18.67], [10.473, 6.298, 17.245], [3.858, 4.656, 21.001], [0.134, 10.094, 23.132], [3.635, 4.843, 23.128], [8.527, 8.194, 20.45], [7.348, 2.07, 20.519], [5.348, 2.689, 20.488], [5.292, 9.265, 20.485], [6.816, 4.642, 20.865], [5.649, 6.055, 18.604], [1.324, 3.964, 18.513], [5.385, 7.43, 24.23], [1.884, 2.18, 24.232], [0.134, 8.726, 24.607], [7.376, 0.392, 19.0], [3.439, 10.052, 21.063], [3.22, 2.273, 20.204], [8.884, 0.704, 22.842], [1.905, 7.97, 20.611], [5.383, 8.678, 22.645], [7.221, 4.745, 18.565], [0.428, 9.97, 21.044], [5.385, 5.955, 22.839], [1.557, 1.009, 18.091], [7.132, 8.726, 24.604], [9.194, 1.394, 18.908], [7.134, 3.477, 24.606], [8.398, 6.432, 19.209], [0.132, 3.477, 24.603], [0.134, 4.845, 23.129], [8.885, 7.43, 24.233], [8.885, 5.957, 22.842], [8.642, 9.233, 18.773], [9.171, 2.821, 20.638], [9.171, 3.939, 18.907], [7.626, 5.062, 16.696], [7.945, 1.561, 14.929], [4.991, 6.912, 12.772], [3.353, 5.446, 17.301], [6.77, 7.847, 16.764], [1.421, 6.824, 12.872], [3.884, 2.478, 11.938], [1.122, 4.904, 14.713], [1.507, 2.472, 13.643], [0.461, 9.067, 17.002], [3.959, 7.579, 20.524], [6.935, 0.668, 17.09], [4.257, 0.945, 17.042], [5.706, 8.662, 11.797], [9.617, 4.842, 15.746], [0.605, 2.191, 20.402]]}, "structure_after_r2SCAN": {"cell_angstrom": [10.5, 10.5, 30.0], "elements": "O O O O O O Si O Si Si Si O O O O O Si Si Si O O O O O O Si Si Si O O O Si O O O O Si O O O O Si O O O O Si Si O O Si Si O O Si O O O O O Si Si Si Si O O O Si O O O Si O O Hf O O Hf Hf Hf O O O Hf O O O O Hf O O O Hf O O Hf O O O O Hf O Hf O O Hf O O O O O O Hf Hf Hf O Hf Hf O O O Hf Hf O Hf O O O Hf O Hf O O O O O O O O Hf Hf O O Hf O O Ra Dy Ra Ra O O O Ra Ra O O Ra O Dy O", "tags": "01000110010010111010110110011101111010000110111101110000110000011010101022221112112112212212212122211122122221112211111112221112121121212122221111111111111111111", "positions_angstrom": [[2.609, 7.785, 8.379], [6.899, 5.631, 13.458], [5.663, 5.964, 8.596], [4.306, 8.141, 6.431], [8.296, 1.01, 6.267], [9.602, 10.444, 10.816], [5.079, 2.104, 13.216], [8.242, 5.737, 7.591], [5.286, 4.387, 8.53], [8.913, 5.423, 10.671], [10.488, 8.053, 6.545], [6.395, 3.799, 7.52], [5.612, 0.547, 13.052], [2.153, 3.563, 5.811], [5.071, 3.826, 10.035], [1.299, 9.894, 9.464], [2.274, 5.696, 13.842], [8.825, 5.439, 6.104], [1.281, 8.281, 9.181], [3.838, 4.085, 7.868], [4.08, 1.476, 9.525], [10.298, 8.734, 12.64], [0.274, 1.742, 6.1], [7.941, 4.35, 11.377], [4.962, 7.816, 14.346], [6.728, 1.001, 6.598], [0.624, 3.317, 6.345], [3.672, 8.034, 15.302], [7.923, 6.472, 9.836], [2.823, 9.401, 15.186], [6.477, 1.127, 8.225], [5.382, 0.511, 9.246], [4.386, 2.163, 14.644], [6.253, 0.347, 10.575], [8.828, 3.812, 13.834], [6.797, 8.0, 7.615], [0.815, 3.507, 9.52], [1.538, 8.068, 6.027], [9.853, 0.628, 8.295], [2.889, 5.972, 6.355], [6.051, 10.086, 6.174], [0.286, 7.349, 11.982], [6.418, 3.029, 13.06], [4.785, 4.361, 5.451], [7.775, 9.734, 12.52], [2.375, 3.593, 10.099], [3.811, 2.834, 10.417], [0.092, 0.483, 9.689], [9.567, 6.902, 5.807], [0.519, 1.996, 10.064], [9.368, 10.054, 12.375], [6.25, 9.994, 11.958], [9.976, 4.324, 5.775], [4.895, 9.647, 8.495], [7.15, 6.618, 8.408], [6.222, 2.207, 5.614], [2.632, 6.723, 15.107], [1.132, 7.544, 10.603], [7.487, 4.775, 5.342], [0.604, 3.731, 7.899], [3.409, 4.463, 6.334], [5.507, 8.925, 7.177], [6.265, 3.812, 5.9], [7.549, 4.247, 12.978], [3.552, 5.46, 12.913], [0.049, 7.833, 8.196], [9.48, 6.453, 11.76], [2.859, 7.511, 6.795], [10.231, 4.607, 10.081], [9.984, 9.557, 6.196], [9.829, 0.634, 13.434], [9.77, 0.587, 6.688], [9.174, 2.616, 22.558], [2.181, 7.867, 22.565], [7.424, 9.28, 23.043], [3.924, 0.221, 24.572], [0.336, 3.791, 20.943], [2.136, -0.252, 20.002], [2.289, 3.106, 20.376], [5.676, 1.368, 24.146], [2.188, 5.304, 19.685], [4.224, 7.796, 16.797], [3.929, 7.912, 24.523], [0.435, 1.697, 17.919], [6.352, 8.29, 18.657], [2.177, 5.145, 22.755], [7.427, 5.471, 24.568], [2.23, 8.384, 18.977], [7.426, 4.03, 23.042], [2.176, 2.617, 22.561], [10.554, 2.175, 16.044], [5.679, 2.614, 22.559], [3.925, 9.28, 23.047], [6.961, 6.672, 20.802], [9.176, 7.865, 22.562], [5.624, 5.323, 20.42], [0.427, 5.471, 24.57], [5.674, -0.107, 22.758], [7.426, 0.222, 24.568], [5.666, -0.005, 19.624], [10.659, 5.013, 19.104], [10.697, 6.63, 20.388], [9.175, 1.368, 24.143], [3.927, 2.662, 24.517], [7.545, 9.098, 20.929], [2.178, 6.616, 24.148], [2.176, -0.106, 22.757], [0.425, 0.222, 24.57], [3.928, 5.469, 24.568], [6.099, 2.535, 18.542], [10.909, 5.585, 17.199], [4.162, 3.855, 20.908], [0.426, 9.282, 23.046], [3.926, 4.03, 23.042], [8.792, 7.399, 20.332], [7.641, 1.223, 20.52], [5.695, 1.889, 20.364], [5.589, 8.471, 20.396], [7.095, 3.822, 20.749], [5.902, 5.254, 18.452], [1.641, 3.233, 18.435], [5.677, 6.617, 24.144], [2.176, 1.368, 24.146], [0.425, 7.913, 24.521], [7.678, -0.43, 18.868], [3.695, 9.244, 20.968], [3.507, 1.472, 20.082], [9.176, -0.108, 22.755], [2.188, 7.226, 20.532], [5.674, 7.865, 22.559], [7.531, 4.039, 18.385], [0.741, 9.199, 20.973], [5.677, 5.142, 22.753], [1.787, 0.275, 17.97], [7.424, 7.913, 24.518], [9.413, 0.702, 18.736], [7.426, 2.664, 24.52], [8.693, 5.674, 19.088], [0.423, 2.664, 24.517], [0.426, 4.032, 23.043], [9.177, 6.617, 24.146], [9.177, 5.144, 22.756], [9.019, 8.494, 18.708], [9.423, 2.05, 20.532], [9.469, 3.205, 18.843], [8.051, 4.178, 16.54], [7.895, 1.44, 15.073], [5.277, 6.709, 12.589], [3.394, 5.115, 17.204], [6.852, 7.255, 16.455], [1.157, 6.573, 13.052], [3.972, 2.422, 11.993], [1.578, 4.411, 14.514], [1.815, 1.468, 13.93], [0.684, 8.391, 16.937], [4.252, 6.788, 20.422], [7.211, -0.234, 16.965], [4.524, 0.248, 17.062], [5.476, 8.643, 11.696], [10.095, 4.254, 15.57], [0.862, 1.413, 20.276]]}, "notes_on_the_results": {"known_limit": "Where our DFT code holds a lanthanide's 4f shell in the core, it uses pslibrary's PAW files with an added f projector. That projector was set by agreement with VASP, so a repeat in VASP isn't wholly independent. "}, "run_times": ["melt and quench of 2 cells with the learned potential PET-MAD, 64 runs (161 atoms): 2,037 to 5,938 s each on 4 vCPUs (AMD EPYC, Intel Xeon).", "r²SCAN relaxation in our DFT code, 127 runs (161 atoms): 320 to 2,757 s each on 16 vCPUs (AMD EPYC, Intel Xeon).", "HSE06 single point in our DFT code, 4 runs (161 atoms): 553 to 1,303 s each on 16 vCPUs (AMD EPYC, Intel Xeon)."]}